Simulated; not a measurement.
{"material": "amorphous Sb₂₄As₁₇Se₅₁Te₈", "nominal_atomic_percent": {"As": 17.0, "Sb": 24.0, "Se": 51.0, "Te": 8.0}, "how_its_cells_were_made": "A learned potential (a NEP) cooled 6 melts of about 100 atoms (starting temperature 1200 K) at 0.7 K/ps, under 0.3 GPa, and another, PET-MAD, annealed them. VASP, in r²SCAN+rVV10 without spin, then relaxed each glass's atoms and volume at 0 K. The melts were cooled under a load, which was chosen to bring six trial glasses near their measured densities. So fast a quench leaves more disorder than a real glass has, and the composition may really crystallise or unmix.", "cell": "Number 1 of 6. One cell's values scatter about the glass's.", "atoms_in_the_cell": {"As": 17, "Sb": 23, "Se": 50, "Te": 8}, "structure": {"method": "A learned potential's quench, last relaxed in r²SCAN+rVV10 by our DFT code.", "cubic_cell_side_angstrom": 14.368, "positions_angstrom": {"As": [[9.94, 11.22, 10.04], [6.64, 8.0, 7.6], [1.87, 12.67, 7.13], [1.75, 13.37, 10.8], [7.16, 8.23, 4.36], [7.56, 11.72, 12.22], [9.14, 2.05, 14.07], [3.56, 9.44, 3.35], [11.45, 1.39, 13.3], [8.25, 9.34, 12.71], [2.56, 5.73, 3.1], [6.71, 10.08, 2.64], [10.06, 11.25, 2.28], [6.21, 4.31, 7.23], [3.57, 3.71, 2.13], [14.15, 11.54, 7.83], [11.2, 9.34, 4.6]], "Sb": [[6.04, 0.02, 13.59], [3.55, 3.54, 9.99], [6.43, 14.13, 9.69], [13.67, 6.74, 4.28], [5.71, 7.23, 11.1], [3.23, 7.51, 14.3], [6.4, 3.38, 12.62], [0.2, 3.02, 5.44], [0.3, 9.27, 1.69], [7.4, 2.6, 3.82], [10.55, 3.96, 5.39], [12.97, 4.87, 12.22], [11.59, 13.2, 5.46], [14.12, 11.37, 13.15], [1.84, 0.28, 0.61], [13.36, 5.54, 8.26], [10.58, 3.54, 1.63], [5.28, 11.57, 6.15], [2.1, 7.06, 10.61], [3.37, 0.89, 4.75], [12.82, 8.84, 10.63], [10.41, 0.37, 9.33], [8.2, 6.18, 14.35]], "Se": [[6.76, 4.11, 0.75], [11.42, 12.95, 10.93], [0.98, 6.17, 1.39], [0.24, 4.26, 10.15], [4.56, 0.49, 11.42], [2.15, 1.88, 6.81], [4.01, 4.58, 12.39], [11.33, 3.01, 11.49], [8.39, 0.79, 11.12], [4.3, 11.79, 3.7], [5.07, 14.1, 6.56], [5.8, 8.0, 13.61], [8.58, 4.89, 3.42], [5.88, 11.84, 13.94], [3.78, 9.03, 10.66], [10.85, 5.6, 0.09], [10.26, 1.71, 4.12], [11.48, 6.58, 10.9], [6.17, 11.56, 10.25], [8.05, 5.25, 11.9], [8.0, 8.54, 10.48], [14.19, 0.32, 11.58], [2.27, 12.31, 12.91], [8.24, 9.27, 6.28], [3.01, 9.98, 1.02], [8.86, 9.22, 1.77], [8.65, 0.29, 1.17], [13.83, 11.75, 1.32], [12.1, 8.34, 2.6], [4.54, 6.75, 2.07], [12.45, 4.46, 3.58], [11.93, 7.53, 6.09], [5.14, 7.88, 5.69], [4.36, 0.62, 1.11], [11.27, 9.75, 8.66], [12.75, 2.33, 0.67], [0.75, 11.29, 10.04], [6.09, 3.16, 9.37], [12.92, 11.01, 4.94], [7.73, 2.59, 6.45], [7.95, 5.94, 7.48], [0.33, 7.99, 8.84], [3.07, 10.64, 7.16], [3.51, 5.84, 8.76], [4.8, 3.59, 4.23], [12.58, 2.91, 7.13], [1.33, 9.37, 4.24], [0.85, 5.49, 6.44], [0.37, 8.85, 13.11], [1.67, 2.27, 2.57]], "Te": [[1.37, 2.0, 12.73], [10.02, 12.51, 14.28], [13.13, 13.98, 7.74], [7.92, 12.21, 3.54], [9.09, 12.73, 7.87], [13.54, 0.28, 3.92], [10.81, 10.01, 12.88], [1.4, 12.99, 4.39]]}}, "density": {"method": "The volume that VASP's r²SCAN+rVV10 gave after the learned potential's quench.", "known_error": "It was about 4% under the measured density in 32 chalcogenide glasses and films.", "g_per_cm3": 5.06}, "thermal_conductivity": {"method": "Calculated by the harmonic theory of Allen and Feldman, in r²SCAN+rVV10 without spin, by our plane-wave PAW DFT code. That relaxed the cell's atoms again at its volume, to 0.003 eV/Å, and found its force constants by perturbation theory, at 300 eV and Γ. They were interpolated to 4×4×4 wavevectors. The long-ranged forces of the Born charges are left out in this cell, where the filled and empty levels at that k-point, which may be a defect's, lie within 0.5 eV, and the levels there are smeared by 0.05 eV. A mode's diffusivity sums its couplings to the others by the heat flux, and we gave that sum's delta function a Gaussian's standard deviation of 0.35 meV, which is four spacings of the lower half of the modes. The modes have Bose–Einstein statistics, and the structure is frozen at every temperature. Anharmonicity, the long free paths of sound waves, any electrons' heat and a film's interfaces are left out.", "known_error": "It usually reads low, and it failed its check on changes. For about 35 chalcogenide glasses and films at room temperature, it gave a median of about 0.75 of the measured value, and 0.6 to 1.15 for eight in ten. Most bulk selenides read about 0.7, as did Ge₂Sb₂Te₅, the best-measured film, while one laboratory's films and two Te-rich glasses mostly read high. It followed the changes among bulk Ge–Ga–Se glasses, but among like tellurides it did worse than assuming none. Other temperatures are unchecked, and many such glasses soften or crystallise below 600 K.", "cautions": ["Some of these results are doubtful; see the notes after them."], "at_300_k_w_per_m_k": 0.165, "along_x_y_and_z_at_300_k_w_per_m_k": [0.176, 0.167, 0.15], "by_temperature_w_per_m_k": {"100 K": 0.151, "150 K": 0.159, "200 K": 0.162, "250 K": 0.164, "300 K": 0.165, "400 K": 0.165, "500 K": 0.166, "600 K": 0.166}, "notes_on_the_results": {"cautions": ["In this cell, some interpolated modes away from Γ are imaginary, and are left out."]}}, "run_times": ["r²SCAN+rVV10 relaxation, perturbation theory and Allen–Feldman sums in our DFT code (98 atoms): 1,154 s on 16 vCPUs (AMD EPYC)."]}